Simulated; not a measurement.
{"formula": "Nd4N2S3", "space_group": "C2/m", "property": "refractive index and optical absorption", "method": {"name": "r²SCAN by independent particles, moved to HSE06's gap, without excitons, local fields, phonons or spin–orbit coupling", "program": "our DFT code", "known_error": "We have no test with 4f electrons held in the core, and in our tests on 54 other crystals with direct gaps over 1.2 eV, it missed the refractive index measured below the gap by 3% on average."}, "notes": ["The 4f electrons of Nd are held in the core, so every transition from or to them is missing, and the real crystal can absorb light below these onsets.", "The onsets share the error of HSE06's gap. In our tests on six semiconductors with 4f electrons in the core, HSE06's gap was narrower than the measured one, mostly an edge of absorption, by 0.35 eV on average and by up to 0.6.", "Coordinates of k are in the reciprocal axes of the conventional cell.", "The remaining notes are on the crystal's structure and ground state.", "Nd is calculated as trivalent, with its 4f electrons held in the core, so their moment and levels are left out. Its PAW file is pslibrary's, regenerated with an added f projector that was set by agreement with VASP.", "The gap in r²SCAN is typically 20 to 30% too narrow, by our tests."], "caution": "Some of these results are doubtful; see the notes after them.", "structure": {"cell": {"a": 13.468, "b": 3.995, "c": 10.321, "beta": 129.06}, "sites": [["Nd", "4i", 0.2456, 0, 0.3534], ["Nd", "4i", 0.4365, 0, 0.1432], ["N", "4i", 0.3534, 0, 0.6402], ["S", "2a", 0, 0, 0], ["S", "4i", 0.1686, 0, 0.7806]], "relaxed_in": "r²SCAN", "starting_structure": "a calculated one, made by putting other elements into a structure from the Materials Project or the Crystallography Open Database and relaxing it with the learned potential PET-OMat"}, "values": {"refractive_index_at_long_wavelengths": 2.45, "electronic_permittivity": 5.99, "refractive_index_at_589_nm": 2.63, "refractive_index_at_589_nm_by_polarisation": {"at 54° from c": 2.61, "at 15° from a": 2.63, "along b": 2.64}, "birefringence_at_long_wavelengths": 0.044, "birefringence_at_589_nm": 0.035, "abbe_number": null, "onset_of_direct_absorption_at_1_per_μm_eV": 2.92, "onset_above_band_gap_eV": 0.86, "onset_of_direct_absorption_at_10_per_μm_eV": 3.33, "direct_absorption_at_589_nm_per_μm": 0.23, "efficiency_of_an_ideal_solar_cell_0.5_μm_thick_by_direct_absorption_percent": 8.2}, "ground_state": {"method": "r²SCAN", "program": "our DFT code", "energy_above_hull_meV_per_atom": 0, "magnetic_order_without_4f_moments": "none"}, "notes_on_the_results": {"notes": ["Every transition is moved up by 0.55 eV, which makes the least direct gap 2.10 eV, as in HSE06. The band gap in HSE06 is 2.06 eV, and without phonons nothing is absorbed between the two.", "The transition across r²SCAN's least direct gap, at the zone-boundary point k = (1, 0, −0.5), is weak: its Kane energy 2|p|²/m is 0.15 eV, as a mean over polarisations. The first transition at that point whose mean Kane energy is 1 eV or more lies 1.48 eV higher.", "Direct absorption that is under 1 per μm, but can still matter in a thick piece, begins at the least direct gap of 2.10 eV.", "Some polarisation reaches 1 per μm at 2.90 eV, and at 3.26 eV all of them do, a spread of 0.36 eV. The first polarisation lies at 16° from c and the last at 60° from c, 77° apart.", "Up to 9 eV, the mean ε₂, smoothed by 0.1 eV, has peaks of 8.0 at 5.1 eV and 7.6 at 7.6 eV.", "Light of 589 nm lies above the direct gap, so the index there is the real part of a complex one, which we haven't tested and which can change fast with the wavelength. The mean index rises by 0.1499 from 656 to 486 nm, for an Abbe number of 10.9, which doesn't count, since the crystal absorbs at or near those wavelengths.", "Sunlight (AM1.5G) offers 13.3 mA/cm² above the band gap of 2.06 eV, of which a film 500 nm thick on a mirror, with no reflection at its front, absorbs 5.1. With only the radiative loss of a perfect absorber with that gap, a film's efficiency would be 8.2%.", "The remaining notes are on the crystal's structure and ground state.", "Learned potentials relaxed some other structures of this formula and put them higher, and DFT didn't calculate them, so one may still be lower."]}, "run_times": {"this_property": ["Our DFT code, HSE06 single point with band energies (9 atoms, 60 k-points, bands at 4 k-points): 2.5 min on 16 vCPUs (Intel Xeon).", "Our DFT code, r²SCAN single point with independent-particle optics (9 atoms, 81 k-points, 97 bands, k·p interpolation between the k-points): 64 s on 4 vCPUs (Intel Xeon).", "Our DFT code, r²SCAN single point with independent-particle optics (9 atoms, 81 k-points, 1 k-point for the optics, 36 empty bands): 17 s on 4 vCPUs (Intel Xeon).", "Together these used 46 vCPU-minutes."]}}